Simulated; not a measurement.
{"material": "an amorphous solid of 55.0% N, 45.0% Si by atoms, at 2.8 g/cm³", "nominal_atomic_percent": {"N": 55.0, "Si": 45.0}, "how_its_cells_were_made": "Learned potentials (NEPs) cooled 6 melts of about 100 atoms (starting temperature 4800 to 5100 K) at 8.4 to 34 K/ps, at the stated density. Of several coolings of each, the amorphous one of lowest energy was annealed by the learned potential PET-MAD. The amorphous ones were 4 from NEP89 and 1 from the NEP fitted to PBEsol. VASP, in r²SCAN+rVV10 without spin, then relaxed each glass's atoms at 0 K. Springs hindered gas molecules from forming while it was hot. The density is an input. So fast a quench leaves far more dangling bonds than a real film has, and the composition may really crystallise or unmix.", "remarks": ["Some of these results are doubtful; see the notes after them."], "cell": "Number 3 of 5. One cell's values scatter about the glass's.", "atoms_in_the_cell": {"N": 56, "Si": 46}, "structure": {"method": "A learned potential's quench, last relaxed in r²SCAN+rVV10 by our DFT code.", "cubic_cell_side_angstrom": 10.718, "positions_angstrom": {"N": [[1.95, 9.91, 8.99], [8.22, 9.85, 2.11], [3.08, 1.72, 8.49], [7.15, 10.19, 7.49], [5.03, 2.66, 3.58], [3.25, 7.43, 9.57], [7.1, 3.62, 10.12], [5.77, 2.03, 7.6], [3.04, 7.75, 7.17], [4.88, 4.12, 5.86], [8.93, 6.87, 7.01], [1.55, 7.03, 3.15], [5.11, 3.46, 0.91], [8.14, 6.2, 9.8], [0.22, 1.51, 8.66], [1.06, 0.61, 0.39], [8.95, 10.63, 10.05], [6.95, 4.82, 7.71], [3.19, 4.73, 2.64], [8.54, 1.39, 7.51], [4.62, 9.96, 8.37], [6.7, 6.52, 5.37], [10.13, 2.46, 0.51], [7.41, 2.15, 1.94], [2.58, 9.2, 4.63], [10.7, 8.96, 2.97], [6.31, 7.51, 8.08], [10.17, 6.47, 1.32], [3.91, 6.67, 4.66], [5.77, 6.17, 0.18], [6.01, 0.04, 3.63], [0.26, 5.23, 6.13], [5.09, 9.09, 5.86], [6.73, 8.85, 10.5], [3.96, 7.2, 1.83], [1.28, 0.06, 6.47], [5.68, 5.31, 3.06], [1.55, 8.46, 0.73], [0.18, 8.09, 5.55], [9.12, 6.24, 4.06], [9.6, 10.49, 4.96], [9.68, 4.06, 8.38], [3.8, 0.99, 5.3], [9.98, 1.78, 3.22], [6.56, 7.82, 2.76], [5.63, 0.98, 10.34], [0.41, 4.45, 3.53], [7.62, 1.89, 4.92], [4.54, 4.09, 8.98], [2.0, 4.73, 8.33], [3.75, 9.62, 0.37], [9.85, 9.41, 7.74], [10.3, 2.59, 5.88], [0.6, 6.74, 8.33], [1.8, 2.37, 2.18], [2.24, 3.22, 4.79]], "Si": [[3.66, 8.13, 5.59], [0.91, 1.22, 3.14], [9.91, 7.75, 8.31], [0.32, 5.1, 7.87], [7.24, 6.42, 7.01], [3.96, 2.74, 5.0], [1.93, 3.77, 3.15], [5.54, 3.77, 7.49], [4.77, 3.96, 2.49], [9.15, 2.77, 1.95], [1.14, 8.35, 4.16], [6.57, 1.73, 3.5], [9.35, 7.21, 10.59], [10.26, 1.03, 10.25], [1.31, 2.4, 0.53], [3.27, 8.88, 8.51], [5.61, 6.65, 1.91], [8.09, 4.58, 9.05], [5.86, 9.1, 7.46], [3.22, 7.95, 0.51], [9.85, 2.45, 7.59], [2.03, 9.98, 10.71], [5.45, 10.07, 0.35], [0.59, 3.85, 5.18], [9.77, 5.23, 2.72], [9.31, 1.52, 4.84], [8.62, 10.54, 8.27], [9.98, 6.57, 5.62], [5.55, 4.51, 10.35], [9.13, 9.4, 3.58], [5.32, 10.71, 5.24], [6.49, 9.62, 2.43], [0.56, 7.71, 1.88], [4.79, 1.03, 8.69], [10.55, 9.71, 6.21], [6.66, 7.23, 9.79], [6.43, 2.37, 0.46], [2.3, 0.16, 5.07], [7.69, 7.37, 4.09], [8.36, 9.32, 0.42], [2.34, 6.56, 8.35], [2.89, 3.41, 9.09], [5.32, 5.61, 4.81], [1.65, 0.65, 8.11], [6.94, 1.08, 6.6], [3.13, 6.42, 3.12]]}}, "density": {"method": "It's an input.", "g_per_cm3": 2.8}, "pressure": {"method": "The static pressure at that density, in r²SCAN+rVV10 by our DFT code.", "known_error": "It was within 1.5 GPa of VASP's in 19 films. It depends on the quench, and isn't a prediction of a deposited film's stress.", "caution": "Some of these results are doubtful; see the notes after them.", "gpa": -10.1, "notes_on_the_results": {"caution": ["At this density the quenched network is strongly stretched, so the values below aren't those of a film that is free of stress."]}}, "thermal_conductivity": {"method": "Calculated by the harmonic theory of Allen and Feldman, in r²SCAN+rVV10 without spin, by our plane-wave PAW DFT code. That relaxed the cell's atoms again at its volume, to 0.003 eV/Å, and found its force constants by perturbation theory, at 500 eV and the k-point (¼, ¼, ¼). They were interpolated to 4×4×4 wavevectors, with the long-ranged forces of the Born charges. A mode's diffusivity sums its couplings to the others by the heat flux, and we gave that sum's delta function a Gaussian's standard deviation of 1.7 meV, which is four spacings of the lower half of the modes. The modes have Bose–Einstein statistics, and the structure is frozen at every temperature. Anharmonicity, the long free paths of sound waves, any electrons' heat and a film's interfaces are left out.", "known_error": "It failed its check, and can read far too low. For 17 films of silicon nitride, silicon and carbon at room temperature, it gave a median 0.7 of the measured value, and 0.4 to 1.0 for eight in ten. It told them apart no better than one constant does. Hydrogenated silicon came out at a third of the measured value, and a bulk diamond-like carbon at under a tenth. Three carbon films read 0.8 to 1.5 at room temperature, and 0.4 to 0.9 at 100 K.", "cautions": ["Some of these results are doubtful; see the notes after them."], "at_300_k_w_per_m_k": 1.42, "along_x_y_and_z_at_300_k_w_per_m_k": [1.42, 1.42, 1.41], "by_temperature_w_per_m_k": {"100 K": 0.521, "150 K": 0.848, "200 K": 1.1, "250 K": 1.28, "300 K": 1.42, "400 K": 1.6, "500 K": 1.7, "600 K": 1.76}, "notes_on_the_results": {"cautions": ["In this cell, halving or doubling the Gaussian changes the value at 300 K by 11%.", "In this cell, halving or doubling the Gaussian changes the value at 100 K by 24%."]}}, "dielectric_response": {"method": "Perturbation theory in r²SCAN+rVV10 by our DFT code, on a shifted 2×2×2 mesh, with the ions' part from the harmonic modes at Γ. One soft mode can dominate that part in a cell.", "known_error": "These weren't checked against measurements, and defect levels in a quenched cell's gap can inflate them. In 16 cells the electronic constant was a median 7% above that of a method in VASP, and the static one 11%.", "electronic_dielectric_constant": 4.6, "static_dielectric_constant": 9.03, "mean_born_charges_e": {"N": -2.57, "Si": 3.12}}, "notes_on_the_results": {"remarks": ["1 of the 6 melts ended with crystallites or stacked layers, and is left out."]}, "run_times": ["r²SCAN+rVV10 relaxation, perturbation theory with a field and Allen–Feldman sums in our DFT code (102 atoms): 599 s on 16 vCPUs (AMD EPYC)."]}